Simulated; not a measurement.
{"property": "binding energies and charge levels of a defect pair", "host": "4H-SiC", "formula": "SiC", "space_group": "P6_3mc", "defect": "B on a site of C next to O on a site of C", "symbol": "B_C–O_C", "method": "The defects' values and the gaps are calculated by DFT, and not measured. The main ones are the hybrid HSE06's, with r²SCAN's beside them where those were obtained. The program is the DFT code, a plane-wave PAW code, at 420 eV, with one mean-value k-point in each supercell. In every functional the cell is held at r²SCAN's lattice, and the host's sites and the distances between them are r²SCAN's. At each charge r²SCAN relaxed many starts in the small cell (sites, bonds made or broken, spins and random moves), and the best of those in the main cell. HSE06 then relaxed the best few at the charges that might be stable, with further starts where a carrier might settle on one atom. In the main cell the lowest states' energies add r²SCAN's change from that k-point to a 2×2×2 mesh. Charged cells have Kumagai and Oba's correction (Phys. Rev. B 89, 195205), by our own code, with the static permittivity. Band edges are the perfect crystal's in the same functional, a hybrid's from a coarse mesh plus r²SCAN's change to a fine one, and they aren't shifted to the measured gap. As a check of the size, r²SCAN's lowest structures were relaxed again in the large cell. There is no spin–orbit coupling, dispersion term or vibrational energy. Each run's spin is collinear and fixed. Open shells with no net spin were tried only on dangling bonds in a covalent crystal, or where some moments had turned over by themselves. Holes on separate anions were mostly tried only with parallel spins, so their net spin is undecided.", "known_error": "Against 60 measured levels of pairs, most of them in Si and none a deep one in an oxide, this method's HSE06 missed by 0.09 eV on average and by at most 0.42, so close levels or spins may be in the wrong order, and 14 of the 60 came out metastable or at or beyond a band's edge. Against 18 measured binding energies HSE06 missed by 0.21 eV on average and by at most 0.74, nearly always binding too strongly. Other functionals' values weren't checked against measurements. Levels in wide-gap oxides and nitrides are probably less sure, since they move with the share of exact exchange. The large cell moved about 95% of r²SCAN's levels and bindings by 0.09 eV or less, though it tends to move a layered host's further. Searching 61 defects again, with three times the random moves, found a lower state in HSE06 for 5 of them, by 0.2 to 0.5 eV, and at 7 of 183 stable charges.", "definitions": "The two parts are nearest neighbours of their kinds of site, and an interstitial lies beside its partner or on an atom beside it. A binding energy is the separate parts' energy less the pair's, so it's positive where they attract. At a fixed charge the parts share it in the cheapest way that their counted states allow, which may leave a hole (h⁺) or an electron (e⁻) to the crystal. At a given Fermi level each has its own stable charge, and electrons come and go at that level. A neutral defect is the lowest of its neutral state and its charged ones with their carriers given to the crystal, at the band's edge or self-trapped. Each charge has the lowest sites, shape and spin that were found for it, so a level may join states on unlike sites. Levels are thermodynamic. Stable charges, structures and unlabelled values are HSE06's. A level at or just beyond an edge is of a localised state, and may lie inside the real gap, above all where HSE06's is too narrow. Another functional's values are for the same charges, from its own valence band, and may lie outside its own gap. They're left out where no such state was obtained in it, or its lowest isn't counted. A state isn't counted if a carrier has over 30% of its weight spread on the far half of the atoms, so shallow, hydrogen-like levels are missing, and such a donor or acceptor shows as charged across the gap. Nor is one in which the host breaks down at an extreme charge, by joining its anions with more holes than the parts bring or by further atoms leaving their sites, though most that have a milder charge's shape do count, as do most pairs with v_O at +2. Such states weren't searched in full. A state's energy is its cell's less the perfect cell's, with its electrons exchanged at the valence band's top and no reservoir for its atoms. Its nearest atoms are in Å from its middle. An atom's moment is the spin in its share of the cell, which can be a neighbour's dangling bond's. A small v is a vacancy.", "notes_with_values_in_HSE06_unless_they_name_another_method": [], "band_gap_eV": {"HSE06": 3.14, "r2SCAN": 2.6}, "binding_energies": {"at_fixed_charge": [{"reaction": "B_C(-1) + O_C(+2) → B_C–O_C(+1)", "binding_eV": {"HSE06": 1.09, "r2SCAN": 1.07, "r2SCAN_in_the_large_cell": 1.06}}, {"reaction": "B_C(-1) + O_C(+1) → B_C–O_C(0)", "binding_eV": {"HSE06": 0.73, "r2SCAN": 0.72, "r2SCAN_in_the_large_cell": 0.72}}, {"reaction": "B_C(-1) + O_C(0) → B_C–O_C(-1)", "binding_eV": {"HSE06": 0.45, "r2SCAN": 0.43, "r2SCAN_in_the_large_cell": 0.45}}], "by_fermi_level_in_HSE06": [{"fermi_level": "the valence band's top", "reaction": "B_C(+1) + O_C(+2) + 2 e⁻ → B_C–O_C(+1)", "binding_eV": {"HSE06": 0.4}}, {"fermi_level": "mid-gap", "reaction": "B_C(-1) + O_C(+2) → B_C–O_C(+1)", "binding_eV": {"HSE06": 1.09}}, {"fermi_level": "the conduction band's bottom", "reaction": "B_C(-1) + O_C(0) → B_C–O_C(-1)", "binding_eV": {"HSE06": 0.45}}], "between_neutral_defects_in_HSE06": {"binding_eV": {"HSE06": 2.47}, "with_their_carriers_in_the_crystal": []}, "further_apart_in_r2SCAN": {"charge": 1, "about": "Some pairings beyond nearest neighbours, on the nearest pair's kinds of site, each relaxed once at its spin, with no search. A negative energy means that it's bound more strongly.", "pairings": [{"sites_apart_Å": 4.35, "energy_above_the_nearest_pair_eV": {"r2SCAN": 0.39}}, {"sites_apart_Å": 4.35, "energy_above_the_nearest_pair_eV": {"r2SCAN": 0.41}}, {"sites_apart_Å": 4.36, "energy_above_the_nearest_pair_eV": {"r2SCAN": 0.39}}, {"sites_apart_Å": 4.36, "energy_above_the_nearest_pair_eV": {"r2SCAN": 0.4}}]}}, "stable_charges_in_HSE06": [1, 0, -1], "charge_transition_levels": [{"transition": "(+1/0)", "above_valence_band_eV": {"HSE06": 2.48, "r2SCAN": 2.04, "r2SCAN_in_the_large_cell": 2.02}, "below_conduction_band_in_HSE06_eV": 0.66}, {"transition": "(0/-1)", "above_valence_band_eV": {"HSE06": 2.62, "r2SCAN": 2.26, "r2SCAN_in_the_large_cell": 2.23}, "below_conduction_band_in_HSE06_eV": 0.52}], "parts_alone": {"B_C": {"stable_charges_in_HSE06": [1, 0, -1], "charge_transition_levels": [{"transition": "(+1/0)", "above_valence_band_eV": {"HSE06": 0.09, "r2SCAN": -0.1, "r2SCAN_in_the_large_cell": -0.04}, "below_conduction_band_in_HSE06_eV": 3.05}, {"transition": "(0/-1)", "above_valence_band_eV": {"HSE06": 0.6, "r2SCAN": 0.34, "r2SCAN_in_the_large_cell": 0.31}, "below_conduction_band_in_HSE06_eV": 2.54}]}, "O_C": {"stable_charges_in_HSE06": [2, 1, 0], "charge_transition_levels": [{"transition": "(+2/+1)", "above_valence_band_eV": {"HSE06": 2.12, "r2SCAN": 1.69, "r2SCAN_in_the_large_cell": 1.68}, "below_conduction_band_in_HSE06_eV": 1.02}, {"transition": "(+1/0)", "above_valence_band_eV": {"HSE06": 2.33, "r2SCAN": 1.97, "r2SCAN_in_the_large_cell": 1.96}, "below_conduction_band_in_HSE06_eV": 0.81}]}}, "states": [{"method": "HSE06, with r²SCAN's change to the finer mesh in its energy", "charge": 3, "stable_for_fermi_levels_eV": null, "net_spin_μB": 2, "structure": "One B lies on a 4-fold site of C, with 4 Si at 1.92 to 2.05 Å. One O lies on a 4-fold site of C, with 4 Si at 1.96 to 2.02 Å. Those two atoms are 3.06 Å apart. Its largest moments, in μB, are 0.61 on B.", "energy_eV": {"HSE06": -219.849}, "of_which_Kumagai_Oba_correction_eV": 1.368}, {"method": "HSE06, with r²SCAN's change to the finer mesh in its energy", "charge": 2, "stable_for_fermi_levels_eV": null, "net_spin_μB": 1, "structure": "One B lies on a 4-fold site of C, with 4 Si at 1.88 to 2.00 Å. One O lies on a 4-fold site of C, with 4 Si at 1.92 to 2.19 Å. Those two atoms are 3.18 Å apart. Its largest moments, in μB, are 0.31 on B.", "energy_eV": {"HSE06": -220.502}, "of_which_Kumagai_Oba_correction_eV": 0.62}, {"method": "HSE06, with r²SCAN's change to the finer mesh in its energy", "charge": 1, "stable_for_fermi_levels_eV": [0.0, 2.48], "net_spin_μB": 0, "structure": "One B lies on a 4-fold site of C, with 4 Si at 1.85 to 1.96 Å. One O lies on a 4-fold site of C, with 4 Si at 1.89 to 2.33 Å. Those two atoms are 3.24 Å apart.", "energy_eV": {"HSE06": -220.728}, "of_which_Kumagai_Oba_correction_eV": 0.16, "nearest_atoms": ["B 0.00 -0.92 -1.33", "O 0.00 0.92 1.33", "Si 0.00 0.90 -1.00", "Si -1.59 1.81 1.83", "Si 1.59 1.81 1.83", "Si 1.58 -1.80 -0.73", "Si -1.58 -1.80 -0.73", "Si 0.00 -0.89 -3.29", "Si 0.00 -0.98 1.81"], "next_state_found": {"method": "HSE06, with r²SCAN's change to the finer mesh in its energy", "higher_by_eV": {"HSE06": 0.07}, "net_spin_μB": 0, "structure": "One B lies on a 4-fold site of C, with 4 Si at 1.85 to 1.95 Å. One O lies on a 4-fold site of C, with 4 Si at 1.87 to 2.37 Å. Those two atoms are 3.25 Å apart."}}, {"method": "HSE06, with r²SCAN's change to the finer mesh in its energy", "charge": 0, "stable_for_fermi_levels_eV": [2.48, 2.62], "net_spin_μB": 1, "structure": "One B lies on a 4-fold site of C, with 4 Si at 1.90 to 1.95 Å. One O lies 0.48 Å from a 4-fold site of C, with 3 Si at 1.81 to 1.88 Å. Those two atoms are 3.21 Å apart. Its largest moments, in μB, are 0.44 on Si and 0.11 on O.", "energy_eV": {"HSE06": -218.252}, "of_which_Kumagai_Oba_correction_eV": 0, "nearest_atoms": ["B 0.96 0.55 -1.16", "O -0.96 -0.55 1.16", "Si -2.18 0.55 1.90", "Si -0.61 -2.17 1.90", "Si -0.63 -0.36 -0.67", "Si 2.56 -0.34 -0.59", "Si 0.99 2.38 -0.59", "Si 0.97 0.56 -3.12", "Si 1.21 0.69 1.99"], "next_state_found": {"method": "HSE06, with r²SCAN's change to the finer mesh in its energy", "higher_by_eV": {"HSE06": 0.15}, "net_spin_μB": 1, "structure": "One O lies 0.34 Å from a 4-fold site of C, with 3 Si at 1.86 to 1.87 Å. One B lies on a 4-fold site of C, with 4 Si at 1.87 to 1.93 Å. Those two atoms are 3.35 Å apart. Its largest moments, in μB, are 0.27 on Si."}}, {"method": "HSE06, with r²SCAN's change to the finer mesh in its energy", "charge": -1, "stable_for_fermi_levels_eV": [2.62, 3.14], "net_spin_μB": 0, "structure": "One O lies 0.76 Å from a 4-fold site of C, with 2 Si at 1.66 Å. One B lies on a 4-fold site of C, with 4 Si at 1.93 to 2.00 Å. Those two atoms are 3.07 Å apart.", "energy_eV": {"HSE06": -215.636}, "of_which_Kumagai_Oba_correction_eV": 0.171, "nearest_atoms": ["O -0.47 -1.44 -0.23", "B 0.47 1.44 0.23", "Si 0.73 -2.05 0.75", "Si -0.83 -1.15 -1.83", "Si 2.12 0.66 0.85", "Si 0.57 1.55 -1.69", "Si 0.54 3.31 0.84", "Si -1.19 0.59 0.95", "Si -2.51 -1.74 0.93", "C 0.63 -3.81 0.19"], "next_state_found": {"method": "HSE06, with r²SCAN's change to the finer mesh in its energy", "higher_by_eV": {"HSE06": 0.13}, "net_spin_μB": 0, "structure": "One O lies 0.77 Å from a 4-fold site of C, with 2 Si at 1.66 Å. One B lies on a 4-fold site of C, with 4 Si at 1.93 to 1.99 Å. Those two atoms are 3.06 Å apart."}}, {"method": "HSE06, with r²SCAN's change to the finer mesh in its energy", "charge": -2, "stable_for_fermi_levels_eV": null, "net_spin_μB": 1, "structure": "One B lies on a 4-fold site of C, with 4 Si at 1.87 to 1.92 Å. One O lies 0.38 Å from a 4-fold site of C, with 2 Si at 1.71 Å. Those two atoms are 3.14 Å apart. Of the host's other atoms, these have drawn together: Si–Si from 3.08 to 2.54 Å, Si–Si from 3.08 to 2.53 Å and Si–Si from 3.08 to 2.54 Å. Its largest moments, in μB, are 0.28 on Si.", "energy_eV": {"HSE06": -211.513}, "of_which_Kumagai_Oba_correction_eV": 0.54}], "search": {"charges_tried": [-3, -2, -1, 0, 1, 2, 3, 4, 5], "r2SCAN_relaxations_in_the_small_cell": 461, "r2SCAN_relaxations_in_the_main_cell": 59, "HSE06_relaxations": 24}, "host_crystal": {"lattice": "relaxed in r²SCAN", "primitive_cell_Å": ["3.0775 0.0000 0.0000", "-1.5388 2.6652 0.0000", "0.0000 0.0000 10.0765"], "atoms_Å": ["Si 0.0000 0.0000 10.0762", "Si 0.0000 0.0000 5.0380", "Si 0.0000 1.7768 2.5194", "Si 1.5388 0.8884 7.5577", "C 0.0000 0.0000 1.8885", "C 0.0000 0.0000 6.9268", "C 0.0000 1.7768 4.4143", "C 1.5388 0.8884 9.4526"], "static_permittivity_in_r2SCAN_xx_yy_zz": [9.7, 9.7, 10.4], "supercells": {"small": {"atoms": 96, "nearest_image_Å": 10.7}, "main": {"atoms": 160, "nearest_image_Å": 12.3, "matrix": [[0, 4, 0], [2, -1, -1], [-5, -2, 0]], "k_point": [0.188, 0.145, 0.25]}, "large": {"atoms": 320, "nearest_image_Å": 15.9}}}, "run_times": ["search of many r²SCAN relaxations, four at a time, in the small cell, 13 runs (96 atoms): 590 to 962 s each on 16 vCPUs (AMD EPYC).", "r²SCAN relaxation, in the main cell, 64 runs: 25 to 145 s each on 8 vCPUs (AMD EPYC, Intel Xeon).", "HSE06 band edges, in the primitive cell (8 atoms): 8 s on 32 vCPUs (AMD EPYC).", "r²SCAN band edges, in the primitive cell, 2 runs (8 atoms): 6 to 10 s each on 32 vCPUs (AMD EPYC).", "HSE06 relaxation, in the main cell, 25 runs: 5 to 11 s each on one H100.", "r²SCAN single point, in the main cell on 2×2×2 k-points, 42 runs: 32 to 86 s each on 16 vCPUs (AMD EPYC).", "r²SCAN single point, in the main cell, 16 runs: 20 to 75 s each on 8 vCPUs (AMD EPYC, Intel Xeon).", "r²SCAN relaxation, in the large cell: 31 s on 32 vCPUs (AMD EPYC).", "r²SCAN relaxation, in the large cell, 4 runs: 5 to 7 s each on one H100."]}